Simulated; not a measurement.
{"formula": "CaY2ZrO6", "space_group": "R3", "property": "point defect", "of": {"defect": "Co on Zr's site"}, "method": {"name": "HSE06 supercell at one k-point, with the atoms held where r²SCAN left them after a search in PBEsol, and corrected for its size", "program": "VASP 6.6.1, with our DFT code for the band gap and the permittivities, and pydefect 0.10.1 for the correction", "known_error": "Twelve levels of V to Ni in five semiconductors, none an oxide or halide, lay 0.2 eV too near the valence band on average and up to 0.75."}, "notes": ["Charges from +3 to −3 were calculated, in a supercell of 60 atoms whose images lie 10.0 Å apart. There, at one mean-value k-point, away from Γ, VASP relaxed 36 defect structures with PBEsol, and then, with r²SCAN, the best at each charge that the defect held. A relaxation stops, often at its first step in the second functional, once it is predicted to gain under 4 meV more in the first or 8 meV in the second, and that gain is counted. One that runs out of steps may have up to 50 meV left. The size correction (after Kumagai and Oba) uses a static permittivity of 14.8 to 15.3 by axis.", "Only the nearest neighbours are listed, so longer bonds may be left out.", "The remaining notes are on the crystal's structure and ground state.", "The gap in r²SCAN is typically 20 to 30% too narrow, by our tests."], "caution": "Some of these results are doubtful; see the notes after them.", "structure": {"cell": {"a": 5.707, "c": 14.949}, "sites": [["Ca", "3a", 0, 0, 0], ["Y", "3a", 0, 0, 0.2188], ["Y", "3a", 0, 0, 0.7207], ["Zr", "3a", 0, 0, 0.5086], ["O", "9b", 0.01, 0.3697, 0.7807], ["O", "9b", 0.0586, 0.6748, 0.2741]], "relaxed_in": "r²SCAN", "starting_structure": "a calculated one from the Alexandria database"}, "values": {"host_band_gap_eV": 6.23, "stable_charges": [2, 1, 0, -1, -2, -3], "further_charges_may_be_stable": true, "transition_levels": [{"charges": "+2/+1", "above_valence_band_eV": 0.32, "below_conduction_band_eV": 5.91}, {"charges": "+1/0", "above_valence_band_eV": 0.81, "below_conduction_band_eV": 5.42}, {"charges": "0/-1", "above_valence_band_eV": 1.58, "below_conduction_band_eV": 4.65}, {"charges": "-1/-2", "above_valence_band_eV": 2.76, "below_conduction_band_eV": 3.47}, {"charges": "-2/-3", "above_valence_band_eV": 5.83, "below_conduction_band_eV": 0.4}]}, "ground_state": {"method": "r²SCAN", "program": "our DFT code", "energy_above_hull_meV_per_atom": 43, "magnetic_order": "none"}, "notes_on_the_results": {"notes": ["VASP then ran HSE06 on seven of the defect's structures and on the perfect cell, with the atoms held. Those are the states that were stable in r²SCAN or might become so, with any other spin that lay lowest in PBEsol but that neither of the two could hold, and the hybrid hasn't tested any other charge. The valence-band top is the perfect cell's highest level, moved by r²SCAN's step from its k-point to the true top, and the gap of 6.2 eV is HSE06's by our DFT code.", "As the Fermi level rises through the gap, the defect's charge goes from +2 to +1, then 0, then −1, then −2, then −3. (+2/+1) lies 0.32 eV above the valence-band top and 5.91 eV below the conduction-band bottom. (+1/0) lies 0.81 eV above the valence-band top and 5.42 eV below the conduction-band bottom. (0/−1) lies 1.58 eV above the valence-band top and 4.65 eV below the conduction-band bottom. (−1/−2) lies 2.76 eV above the valence-band top and 3.47 eV below the conduction-band bottom. (−2/−3) lies 5.83 eV above the valence-band top and 0.40 eV below the conduction-band bottom.", "Counting from the valence-band top, the study from r²SCAN's energies, in the same gap, has (+2/+1) at 0.81 eV; (+1/0) at 1.38 eV; (0/−1) at 2.32 eV; (−1/−2) at 3.18 eV; (−2/−3) at 5.47 eV.", "At a charge of −1, with four unpaired electrons and 80% of the atoms' spin on one Co, it has 6 O at 1.89 to 2.24 Å, where Zr had 6 O at 2.08 to 2.17 Å. At a charge of −2, with three unpaired electrons and 92% of the atoms' spin on one Co, it has 6 O at 2.14 to 2.25 Å, where Zr had 6 O at 2.08 to 2.17 Å. At a charge of 0, with one unpaired electron and 83% of the atoms' spin on one Co, it has 6 O at 1.95 Å, where Zr had 6 O at 2.08 to 2.17 Å. At a charge of −3, with two unpaired electrons and 94% of the atoms' spin on one Co, it has 6 O at 2.26 to 2.32 Å, where Zr had 6 O at 2.08 to 2.17 Å. At a charge of +1, with two unpaired electrons and 83% of the atoms' spin on one Co, it has 6 O at 1.86 to 1.96 Å, where Zr had 6 O at 2.08 to 2.17 Å.", "At a charge of +3 the run of a structure that isn't among the stable ones in r²SCAN didn't finish soundly, and is left out.", "At a charge of +2, HSE06 leaves a force of 2.1 eV/Å, net of any in the perfect cell, on an atom, so that state might gain up to some tenths of an eV by relaxing.", "Where Co has a partly filled d or f shell, its levels are less sure, since its structures and spins come from semilocal functionals, and a hybrid too can misplace such a shell. At a charge of +3 a state with two unpaired electrons lay lowest in PBEsol, but had some of its charge in a band. So the one that was kept, with no unpaired electrons, may be an excited state, and that charge more stable than it seems.", "In r²SCAN another spin lay about as low at a charge of −1. The hybrid may not have been run with that spin, so such a charge may be more stable than it seems here.", "In the study in r²SCAN, the last hole at a charge of +2 is bound hardly more deeply, if at all, than one that traps itself in the perfect crystal, which gains 0.76 eV with its self-interaction avoided. So it may belong or pass to the host, and that charge may not be stable. HSE06 often makes so wide a gap too narrow, by a few tenths of an eV or, in the widest, by over 2 eV, so levels may lie further from one edge or both than is given, and one just inside the true gap may be missed."]}, "run_times": {"this_property": ["Our DFT code, r²SCAN single point (10 atoms, 4×4×4 k-mesh): 6 s on 4 vCPUs (AMD EPYC).", "Our DFT code, HSE06 single point with band energies (10 atoms, 50 k-points, bands at 6 k-points): 74 s on 16 vCPUs (AMD EPYC).", "Our DFT code, r²SCAN single point with band energies (10 atoms, 5×5×5 k-mesh, bands at 4 k-points): 5 s on 4 vCPUs (AMD EPYC).", "Our DFT code, r²SCAN DFPT Γ-point phonons, permittivity and Born charges with their ground state (10 atoms, 4×4×4 k-mesh, further k-points of its own for the field's response): 19 s on 16 vCPUs (AMD EPYC).", "pydefect, finite-size charge corrections, 47 runs: 2 to 3 s each on 4 vCPUs, summing to 1.7 min.", "Its runs, timed or not, include those on the perfect crystal, and the semilocal search for the defect's structures."]}}